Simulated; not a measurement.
{"formula": "Y8RuPd2", "space_group": "C2/m", "property": "magnetic ground state among collinear orders", "method": {"name": "r²SCAN", "program": "dft", "known_error": "On metals with no moment on V to Ni or in an f shell in our tests, it told rightly whether a magnet has a net moment or is an antiferromagnet in 4 of 7, gave moments to 7 of 18 that have no magnetic order, and made weak magnets' moments several times too large. Its competing phases and elements may have used any of our builds. Put on one zero, their energies agreed within 0.13 meV per atom in nine of ten, but about one magnetic run in fifty ended in another state."}, "notes": ["The moments are spins alone, and a site's is that within a sphere whose radius is about 0.4 of its atom's shortest bond.", "A label such as Y1 counts that element's sites, in the structure's order."], "caution": "Some of these results are doubtful; see the notes after them.", "values": {"magnetic_order": "ferromagnetic", "kind_of_order_is_decided_in_this_method": true, "net_moment_μB_per_formula_unit": 0.5, "magnetisation_T": 0.02, "site_moments_μB": {"Y1": 0.09, "Y4": 0.04}, "spin_polarisation_at_fermi_level_percent": -4, "list_of_orders": [{"order": "parallel spins", "energy_meV_per_magnetic_atom": 0}, {"order": "no moments", "energy_meV_per_magnetic_atom": 7.9}]}, "structure": {"cell": {"a": 17.243, "b": 5.133, "c": 6.756, "beta": 106.19}, "sites": [["Y", "4i", 0.0897, 0, 0.4368], ["Y", "4i", 0.1643, 0, 0.9697], ["Y", "4i", 0.2995, 0, 0.6858], ["Y", "4i", 0.4668, 0, 0.2064], ["Ru", "2a", 0, 0, 0], ["Pd", "4i", 0.3104, 0, 0.2841]], "relaxed_in": "r²SCAN", "starting_structure": "a calculated one from the Alexandria database"}, "ground_state": {"method": "r²SCAN", "program": "dft", "energy_above_hull_meV_per_atom": 51}, "notes_on_the_results": {"notes": ["By their coarse meshes of k-points, the list's energies can be several meV off.", "The polarisation is averaged over about 0.1 eV, and is negative since it favours the minority spin.", "DFT often gives a metal weak moments that the real one lacks, so this one's may not be real.", "This is the lowest state found from 11 collinear starts. The list's distances and energies, per magnetic atom, are from rougher runs with fewer k-points, on the structure relaxed from parallel spins. With the two compared states relaxed and with the full k-points, the best other state lies 7.0 meV per magnetic atom higher. The atoms that count as magnetic here are 1/4 of the Y."]}}